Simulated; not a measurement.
{"formula": "C12H22CdCl2N4S2", "space_group": "P-1", "property": "band gap under pressure", "method": {"name": "r²SCAN+rVV10, from cells of slightly less and more volume with the shape and atoms relaxed, at 0 K", "program": "dft", "known_error": "In our tests of r²SCAN on nine mostly stiff crystals without moments, the gap's dE/d ln V was on average 1.0 eV from the measured one and its dE/dP 7 meV per GPa, though a soft crystal's error per GPa can be many times that."}, "notes": ["Its molecules, chains or layers are only weakly bound to one another, so the modulus, and any slope per GPa, is rough.", "The remaining notes are on the crystal's structure and ground state.", "The gap in r²SCAN+rVV10 is typically 20 to 30% too narrow, by our tests."], "structure": {"cell": {"a": 5.818, "b": 8.877, "c": 9.074, "alpha": 76.7, "beta": 77.91, "gamma": 88.85}, "sites": [["N", "2i", 0.2577, 0.9516, 0.1688], ["N", "2i", 0.2606, 0.2644, 0.2323], ["H", "2i", 0.0648, 0.5055, 0.748], ["H", "2i", 0.0404, 0.2322, 0.6152], ["H", "2i", 0.1228, 0.7426, 0.5308], ["H", "2i", 0.1098, 0.2337, 0.2004], ["H", "2i", 0.1454, 0.6398, 0.2377], ["H", "2i", 0.2071, 0.078, 0.4247], ["H", "2i", 0.2651, 0.4814, 0.4761], ["H", "2i", 0.2928, 0.4697, 0.0609], ["H", "2i", 0.4113, 0.2226, 0.427], ["H", "2i", 0.4012, 0.2145, 0.1737], ["H", "2i", 0.4693, 0.4626, 0.2], ["Cd", "1a", 0, 0, 0], ["C", "2i", 0.048, 0.2828, 0.4931], ["C", "2i", 0.0929, 0.4584, 0.4518], ["C", "2i", 0.1061, 0.5158, 0.2778], ["C", "2i", 0.2402, 0.2026, 0.4018], ["C", "2i", 0.295, 0.436, 0.1839], ["C", "2i", 0.4297, 0.8801, 0.173], ["S", "2i", 0.3372, 0.2235, 0.8177], ["Cl", "2i", 0.2029, 0.7848, 0.8725]], "relaxed_in": "r²SCAN+rVV10", "starting_structure": "a measured one from the Crystallography Open Database"}, "values": {"gap_slope_with_pressure_meV_per_GPa": null, "gap_slope_with_log_volume_eV": null, "least_direct_gap_slope_with_log_volume_eV": -1.28, "hydrostatic_bulk_modulus_GPa": 13.9}, "ground_state": {"method": "r²SCAN+rVV10", "program": "dft", "energy_above_hull_meV_per_atom": 141, "band_gap_eV": 4.2, "magnetic_order": "none"}, "notes_on_the_results": {"notes": ["With 2% less and more volume (steps of 0.02 in ln V), and the shape and atoms relaxed, the pressure changes by +0.29 and −0.26 GPa, which is a bulk modulus of 13.9 GPa. Each 1% of volume changes a by 0.04%, b by 0.35% and c by 0.57%, and the angles too.", "The r²SCAN+rVV10 gap changes by −29 meV when squeezed and by +19 meV when stretched. Those make no single slope, as the bottom of the conduction bands moves to another k-point when stretched. The squeezed side alone gives a dE/d ln V of 1.44 eV and the stretched side 0.93, and neither counts as a result.", "The least direct gap changes by +26 meV when squeezed and by −25 meV when stretched, so its dE/d ln V is −1.28 eV and its dE/dP is 92.3 meV per GPa."]}, "run_times": {"this_property": ["r²SCAN+rVV10 relaxation in a fixed cell, 11 runs (43 atoms, 96 k-points): from 19 s (1 step) to 74 s (7 steps) on 16 vCPUs (AMD EPYC), summing to 8.1 min.", "r²SCAN+rVV10 single point with band energies, 3 runs (43 atoms, 24 k-points, bands at 79 k-points): 14 to 19 s each on 16 vCPUs (AMD EPYC), summing to 51 s.", "Together these used 2.4 vCPU-hours."]}}